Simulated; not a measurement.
{"formula": "Y4Ir3Pd", "space_group": "P4/mmm", "property": "orbital make-up of the electronic states", "method": {"name": "r²SCAN, with Löwdin's projections of the states", "program": "our DFT code", "known_error": "In our tests on 61 crystals, our DFT code and VASP agreed within 0.05 eV on a centre and 1 point on a share nine times in ten, but another choice of orbitals often changes a share by 10 to 60% of itself, and typically moves a centre by 0.1 eV, or by 0.3 for an early metal's d and 0.7 for a metal's p."}, "notes": ["Our DFT code projects the states on free atoms' orbitals, made orthogonal by Löwdin's method, and our own script averages over energy, so counts and shares are approximate.", "A shell's centre is the mean energy of the middle 80% of its filled states, over all its element's atoms, and its marks are the means around their 10% and 90% points. Its count includes its share of the bonds, so a formally empty shell has one too.", "Energies are from the Fermi level, and states are counted down to −12 eV, or −17 for Y 4d. A shell may have gaps between its marks, so its centre is a mean and needn't be a level. Weight in a distant band can pull a mark far out, and the centre too.", "Densities of states are of both spins, and are converged to about 5%, except beside narrow peaks and in dips. Those at the Fermi level are averaged over about 0.1 eV, so beside a steep edge they take in its tail.", "The rest of the states lies in shells that aren't named, such as most elements' outer s, or in no orbital, as between the atoms. Most metals' empty p shells aren't projected on, so their neighbours' counts and shares take in part of that weight.", "The d shell of Y is wide enough to take in part of the neighbours' states, so its weight in the filled states and at the Fermi level can be too high.", "These states are calculated without spin–orbit coupling, which would split Ir 5d."], "caution": "The crystal's structure or ground state is in some doubt; see the notes after the results.", "structure": {"cell": {"a": 4.831, "c": 6.945}, "sites": [["Y", "4i", 0, 0.5, 0.2466], ["Ir", "1a", 0, 0, 0], ["Ir", "1b", 0, 0, 0.5], ["Ir", "1c", 0.5, 0.5, 0], ["Pd", "1d", 0.5, 0.5, 0.5]], "relaxed_in": "r²SCAN", "starting_structure": "a calculated one from the Alexandria database"}, "values": {"filled_shells": {"Y 4d": {"electrons_per_atom": 2.1, "centre_eV": -2.88, "lower_mark_eV": -4.5, "upper_mark_eV": -0.9}, "Ir 5d": {"electrons_per_atom": 8.1, "centre_eV": -2.61, "lower_mark_eV": -3.8, "upper_mark_eV": -1.5}, "Pd 4d": {"electrons_per_atom": 9.3, "centre_eV": -3.46, "lower_mark_eV": -4.2, "upper_mark_eV": -2.1}}, "states_at_the_fermi_level_per_eV_per_atom": 0.44, "mean_states_per_eV_per_atom_in_ranges_from_the_fermi_level": {"−1.5 to 0 eV": 0.41, "−0.3 to 0 eV": 0.37, "0 to 0.3 eV": 0.52, "0 to 1.5 eV": 0.62}, "shares_at_the_fermi_level_percent": {"Ir 5d": 39, "Y 4d": 34, "Pd 4d": 4, "the rest": 22}, "states_at_the_fermi_level_per_eV_per_atom_of_its_element": {"Y 4d": 0.31, "Ir 5d": 0.46, "Pd 4d": 0.15}}, "ground_state": {"method": "r²SCAN", "program": "our DFT code", "energy_above_hull_meV_per_atom": 2, "magnetic_order": "ferromagnetic", "kind_of_order_is_decided_in_this_method": false}, "notes_on_the_results": {"notes": ["Within 1.5 eV of the Fermi level the density of states, per eV and atom and averaged over about 0.1 eV, is highest (0.78) at +1.25 eV. Within 1.5 eV of the Fermi level it is lowest (0.24) at −0.45 eV.", "The remaining notes are on the crystal's structure and ground state.", "The magnetic order is undecided, since the lowest states are too close to rank with confidence. DFT often gives a metal weak moments that the real one lacks, so this one's may not be real."]}, "run_times": {"this_property": ["Our DFT code, r²SCAN single point with density of states, 2 runs (8 atoms, 1,960-point k-mesh for the density of states, spin-polarised): 35 s (320 k-points) and 48 s (968 k-points) on 16 vCPUs (AMD EPYC)."]}}